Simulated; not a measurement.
{"formula": "Sr2Rh3IrAs4", "space_group": "P-4m2", "property": "relaxed structure and formation energy", "method": {"name": "r²SCAN", "program": "dft", "known_error": "On compounds other than oxides and halides in our tests, it missed measured formation enthalpies by 0.06 eV per atom and volumes by 1.6% on average. Its competing phases and elements may have used any of our builds. Put on one zero, their energies agreed within 0.13 meV per atom in nine of ten, but about one magnetic run in fifty ended in another state."}, "notes": ["A learned potential took the relaxation's first steps, and DFT finished it. No distortion of lower symmetry was looked for, except any that an order of spins or orbitals brings, so the crystal may be unstable against one.", "The values with spin–orbit coupling rest on a further run, with no atom moved. All the others leave it out.", "The hull is built from a list of measured and predicted phases of these elements, in the same method. Most of those were relaxed by a learned potential and then loosely by DFT, which in a few left the potential's cell as it was.", "In our tests the cohesive energies of 22 transition metals missed by 0.4 eV per atom on average, and a compound carries its elements' errors in proportion.", "The states at the Fermi level are averaged over about 0.1 eV.", "A label such as Rh1 counts that element's sites, in the structure's order.", "The formation energy is relative to fcc Sr (ferromagnetic in r²SCAN, unlike the real metal; the moments lower that metal by about 8 meV per Sr atom), fcc Rh, fcc Ir and black As (not its usual form).", "Our list of phases has no other structure of this formula, so none was compared."], "structure": {"cell": {"a": 4.303, "c": 10.093}, "sites": [["Sr", "2g", 0, 0.5, 0.2575], ["Rh", "1a", 0, 0, 0], ["Rh", "2g", 0, 0.5, 0.619], ["Ir", "1b", 0.5, 0.5, 0], ["As", "1c", 0.5, 0.5, 0.5], ["As", "1d", 0, 0, 0.5], ["As", "2g", 0, 0.5, 0.8665]], "relaxed_in": "r²SCAN", "before_relaxation": {"source": "a calculated one from the Alexandria database", "space_group": "P-4m2", "cell": {"a": 4.318, "c": 10.258}, "sites": [["Sr", "2g", 0, 0.5, 0.2573], ["Rh", "1a", 0, 0, 0], ["Rh", "2g", 0, 0.5, 0.6228], ["Ir", "1b", 0.5, 0.5, 0], ["As", "1c", 0.5, 0.5, 0.5], ["As", "1d", 0, 0, 0.5], ["As", "2g", 0, 0.5, 0.8669]]}}, "values": {"formation_energy_eV_per_atom": -0.797, "energy_above_hull_meV_per_atom": 52, "cohesive_energy_eV_per_atom": 4.65, "band_gap_eV": 0.0, "states_at_fermi_level_per_eV_per_atom": 0.53, "unenhanced_sommerfeld_coefficient_mJ_per_K2_per_mol_of_atoms": 1.26, "density_g_per_cm3": 8.67, "volume_Å3_per_atom": 18.69, "magnetic_order": "none", "formation_energy_with_spin_orbit_eV_per_atom": -0.794, "band_gap_with_spin_orbit_eV": 0.0, "states_at_fermi_level_with_spin_orbit_per_eV_per_atom": 0.52, "dimensions_of_bonding": 3, "is_polar": false, "nearest_neighbours_Å": {"Rh–As": 2.46, "Ir–As": 2.54, "Sr–As": 3.26}, "neighbours": {"Sr": "8 As (4 at 3.26 and 4 at 3.29 Å) and 6 Rh (4 at 3.29 and 2 at 3.37 Å) [1 more As at 3.95 Å]", "Rh1": "4 As at 2.54 Å and 4 Ir at 3.04 Å [RhAs₄ tetrahedron, angles 106 to 116°]", "Rh2": "5 As (4 at 2.46 and 1 at 2.50 Å) [distorted RhAs₅ square pyramid]", "Ir": "4 As at 2.54 Å and 4 Rh at 3.04 Å [IrAs₄ tetrahedron, angles 106 to 116°]", "As1 and As2": "4 Rh at 2.46 Å and 4 Sr at 3.26 Å", "As3": "3 Rh (1 at 2.50 and 2 at 2.54 Å), 2 Ir at 2.54 Å and 4 Sr at 3.29 Å"}, "shortest_distances_of_other_pairs_Å": {"Sr–Ir": 3.37, "Rh–Rh": 3.88}, "lowest_mixture_of_other_formulas": [{"formula": "SrRh2As2", "space_group": "I4/mmm", "share_of_atoms": 0.75, "formation_energy_eV_per_atom": -0.89, "structure_is_from": "the Materials Project"}, {"formula": "SrIr2As2", "space_group": "P3_221", "share_of_atoms": 0.25, "formation_energy_eV_per_atom": -0.725, "structure_is_by_analogy": true}], "energy_above_that_mixture_meV_per_atom": 52}, "notes_on_the_results": {"notes": ["Through its 8 As, Sr shares faces with 4 Sr and 5 Rh, edges with 4 Sr, 2 Rh and 2 Ir, and corners with 4 Sr, 8 Rh and 4 Ir. Through its 4 As, Rh1 shares edges with 4 Sr and 4 Ir, and corners with 8 Sr and 8 Rh (Rh–As–Rh 116 to 122°). Through its 5 As, Rh2 shares faces with 5 Sr, edges with 4 Rh, and corners with 4 Sr, 6 Rh (Rh–As–Rh 122°) and 2 Ir. Through its 4 As, Ir shares edges with 4 Sr and 4 Rh, and corners with 8 Sr, 4 Rh and 4 Ir (Ir–As–Ir 116°).", "No lower state came from starting with parallel or opposed spins."]}, "run_times": {"relaxation_and_ground_state": ["The learned potential PET-MAD, first guess at the structure, which DFT may not use (10 atoms): 11 s on 4 vCPUs (AMD EPYC).", "r²SCAN single point, 9 runs (10 atoms): from 12 s (192 k-points, light settings) to 36 s (486 k-points) on 4 vCPUs, summing to 3.0 min.", "r²SCAN single point, 3 runs (20 atoms, spin-polarised, light settings): from 15 s (100 k-points) to 27 s (128 k-points) on 16 vCPUs (AMD EPYC), summing to 66 s.", "r²SCAN relaxation (10 atoms, 196 k-points, 5 steps): 28 s on 4 vCPUs (AMD EPYC).", "r²SCAN single point with band energies (10 atoms, 256 k-points, bands at 126 k-points): 15 s on 16 vCPUs (AMD EPYC).", "r²SCAN single point with density of states (10 atoms, 147 k-points, 1,176-point k-mesh for the density of states): 33 s on 4 vCPUs (Intel Xeon).", "r²SCAN+SOC single point with density of states (10 atoms, 147 k-points, 1,176-point k-mesh for the density of states): 42 s on 16 vCPUs (AMD EPYC).", "Together these used 50 vCPU-minutes."]}}